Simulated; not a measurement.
{"formula": "CsTlPdCl4", "space_group": "Pmmm", "property": "band gap", "method": {"name": "HSE06, without phonons or spin–orbit coupling, but for the values that name the coupling", "program": "dft", "known_error": "We have no test on such crystals, and in our tests on nine compounds of Pd, Pt or Ir without moments, none an oxide, fluoride or chloride, HSE06 missed the measured gap by 0.3 eV on average, either way."}, "notes": ["If this gap lies between the filled and the empty d levels of Pd, excitations within that shell can absorb light far below it.", "HSE06's band edges were sought on its k-mesh, at points where the ground state's bands lie at or near their edges, and where its own levels pointed to a narrower gap. So a place that symmetry doesn't fix is usually taken from those bands, and is only rough.", "The change that spin–orbit coupling makes to the gap is from HSE06 made self-consistent with it.", "In our tests on five halides of Tl or Pb, HSE06's gap with the coupling was 0.4 to 1.0 eV narrower than the measured one.", "Coordinates of k are in the reciprocal axes of the conventional cell."], "values": {"band_gap_eV": 2.78, "gap_type": "indirect", "valence_top_at": "zone-boundary point k = (0.5, 0.5, 0)", "conduction_bottom_at": "zone-boundary point k = (0, 0.5, 0.5)", "least_direct_gap_eV": 2.91, "least_direct_gap_at": "near k = (0.24, 0.5, 0.5)", "band_gap_with_spin_orbit_eV": 2.77, "least_direct_gap_with_spin_orbit_eV": 2.9}, "structure": {"cell": {"a": 4.326, "b": 7.014, "c": 7.562}, "sites": [["Cs", "1a", 0, 0, 0], ["Tl", "1g", 0, 0.5, 0.5], ["Pd", "1d", 0.5, 0, 0.5], ["Cl", "4v", 0.5, 0.2353, 0.285]], "relaxed_in": "r²SCAN+rVV10", "starting_structure": "a calculated one from the Open Quantum Materials Database"}, "ground_state": {"method": "r²SCAN+rVV10", "program": "dft", "energy_above_hull_meV_per_atom": 26, "band_gap_eV": 1.65, "band_gap_with_spin_orbit_eV": 1.61, "magnetic_order": "none"}, "run_times": {"this_property": ["HSE06 single point with band energies, 2 runs (7 atoms): 7 s (54 k-points, bands at 7 k-points) and 7 s (16 k-points, bands at 1 k-point) on 16 vCPUs.", "HSE06+SOC single point with band energies (7 atoms, 16 k-points, bands at 1 k-point): 47 s on 16 vCPUs (Intel Xeon).", "Together these used 16 vCPU-minutes."]}}